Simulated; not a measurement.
{"formula": "Na2Zn3(SeO3)4", "space_group": "C2/c", "property": "relaxed structure and ground state", "method": {"name": "r²SCAN", "program": "dft", "in_general": "The crystal is relaxed with density functional theory in a plane-wave PAW code, using r²SCAN, a meta-GGA functional, with spin. DFT starts from a learned potential's guess (PET-MAD or PET-OMat) where that lies near the starting structure, and from the starting structure too where the guess goes far. A few collinear magnetic orders are tried wherever a moment survives, and the relaxation keeps the starting symmetry unless such an order lowers it. All this is at 0 K, for perfectly ordered crystals, without zero-point energy, spin–orbit coupling, a Hubbard U or long-range dispersion forces."}, "structure": {"cell": {"a": 12.209, "b": 6.704, "c": 14.573, "beta": 90.2}, "sites": [["Na", "8f", 0.1266, 0.1345, 0.465], ["Zn", "4e", 0, 0.2315, 0.25], ["Zn", "8f", 0.0075, 0.3122, 0.868], ["Se", "8f", 0.1403, 0.33, 0.0682], ["Se", "8f", 0.1813, 0.1014, 0.7313], ["O", "8f", 0.0301, 0.4009, 0.14], ["O", "8f", 0.0679, 0.2107, 0.9845], ["O", "8f", 0.0982, 0.0879, 0.6368], ["O", "8f", 0.1274, 0.3088, 0.7808], ["O", "8f", 0.1283, 0.0892, 0.2964], ["O", "8f", 0.1752, 0.4515, 0.524]], "relaxed_in": "r²SCAN", "starting_structure": "a measured one from the Crystallography Open Database", "before_relaxation": {"space_group": "C2/c", "cell": {"a": 12.141, "b": 6.731, "c": 14.552, "beta": 90.17}, "sites": [["Na", "8f", 0.1274, 0.1345, 0.463], ["Zn", "4e", 0, 0.2201, 0.25], ["Zn", "8f", 0.005, 0.3173, 0.8678], ["Se", "8f", 0.1392, 0.3296, 0.0681], ["Se", "8f", 0.1821, 0.1061, 0.7315], ["O", "8f", 0.0286, 0.393, 0.1397], ["O", "8f", 0.0703, 0.2133, 0.9828], ["O", "8f", 0.1, 0.0855, 0.6373], ["O", "8f", 0.1248, 0.3113, 0.7776], ["O", "8f", 0.1312, 0.0825, 0.2971], ["O", "8f", 0.1694, 0.4487, 0.5275]]}}, "values": {"volume_Å3_per_atom": 14.2, "density_g_per_cm3": 4.18, "formation_energy_eV_per_atom": -1.309, "cohesive_energy_eV_per_atom": 3.73, "band_gap_eV": 4.09, "least_direct_gap_eV": 4.21, "magnetic_order": "none"}, "measured": ["Measured at 293 K: a = 12.141 Å, b = 6.731 Å, c = 14.552 Å and β = 90.17° (Lü et al., Journal of Solid State Chemistry, 2016; COD 1560651). The relaxed volume is 0.3% larger. In the measured cell, the relaxed fractional coordinates put every atom within 0.09 Å of its measured place."], "notes_on_the_results": {"notes": ["Relaxed Na₂Zn₃(SeO₃)₄: space group C2/c, 42 atoms in the primitive cell, 14.20 Å³ per atom, 4.18 g/cm³", "Neighbours: Na has 7 O (6 at 2.37 to 2.55 and 1 at 3.03 Å) [1 more O at 3.45 Å]. Zn1 has 4 O (2 at 1.95 and 2 at 2.00 Å) [ZnO₄ tetrahedron, angles 99 to 122°]. Zn2 has 5 O (4 at 1.94 to 1.98 and 1 at 2.72 Å) [1 more O at 2.89 Å]. Se1 and Se2 have 3 O at 1.66 to 1.77 Å [SeO₃ trigonal pyramid]. O1 has 1 Se at 1.77 Å, 2 Zn at 1.98 and 2.00 Å and 1 Na at 3.03 Å. O2 has 1 Se at 1.70 Å, 1 Zn at 1.97 Å (Se–O–Zn 130°) and 2 Na at 2.44 and 2.54 Å. O3 and O5 have 1 Se at 1.71 to 1.72 Å, 1 Zn at 1.95 to 1.98 Å (Se–O–Zn 112 to 118°) and 1 Na at 2.47 to 2.55 Å. O4 has 1 Se at 1.70 Å and 2 Zn at 1.94 and 2.72 Å. O6 has 1 Se at 1.66 Å and 2 Na at 2.37 and 2.49 Å. The shortest Na–Zn distance is 3.17 Å, Zn–Zn 3.44 Å and Na–Na 3.54 Å.", "Formation energy: −1.309 eV per atom, from bcc Na (space group Im-3m), hcp Zn (space group P6_3/mmc), trigonal Se (space group P3_121) and O₂ molecules.", "Magnetism: no moments survive from a start with parallel spins.", "Band gap (r²SCAN): 4.09 eV, indirect, from the zone-boundary point k = (1, 0, 0) to a point near k = (0, 0.22, 0). The least direct gap is 4.21 eV, at a point near k = (0.88, 0, −0.3). Here k is in the reciprocal axes of the conventional cell."]}, "run_times": {"this_calculation": ["The learned potential PET-MAD, first guess at the structure, which DFT may not use (42 atoms): 13 s on 4 vCPUs (Intel Xeon).", "r²SCAN single point, 2 runs (42 atoms): 26 s (16 k-points, spin-polarised) and 39 s (72 k-points) on 16 vCPUs (Intel Xeon).", "r²SCAN relaxation (42 atoms, 16 k-points, 6 steps): 34 s on 16 vCPUs (Intel Xeon).", "r²SCAN single point with band energies, 4 runs (42 atoms, 16 k-points): from 10 s (bands at 11 k-points) to 17 s (bands at 42 k-points) on 16 vCPUs (AMD EPYC), summing to 54 s.", "Together these used 42 vCPU-minutes."]}}